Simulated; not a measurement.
{"formula": "NbCoP2", "space_group": "Pnma", "property": "optical response and colour of a metal", "method": {"name": "r²SCAN", "program": "dft", "known_error": "In our tests on 21 metals, its reflectance near 633 nm missed the measured one by 4 percentage points in the median, but by 19 to 28 in copper, TiN and AuAl₂, and in an earlier test by 38 in VN."}, "notes": ["The spectrum is that of independent particles, without local fields or spin–orbit coupling. The free electrons' damping isn't calculated, but taken as 0.1 eV. The transitions between bands are smeared by 0.1 eV, and their lifetimes, which would smooth peaks and dips, are left out.", "A reflectance is a flat surface's at normal incidence, and the colour is that of its mirror reflection in daylight. They and ε are means over polarisations. The film is free-standing and has that mean ε, and the sunlight is AM1.5G. The sphere is far smaller than the wavelength, and a value for a range is a mean over photon energy.", "The lowest plasmon is taken as the first energy at which ε₁ rises through zero with an ε₂ under 2, or under 5 if that zero is sharp. The strongest peak of energy loss can lie far higher. Over 8 eV ε₁ often grazes zero, so the plasmon can be many eV wide, and another zero could have counted. Its energy hasn't been tested against measurement.", "The remaining notes are on the crystal's structure and ground state.", "r²SCAN puts the magnetic metals Cr, Fe and Co too low in energy beside many of their compounds, so one that has been made can seem unstable, most of all where that element is among its competing phases."], "values": {"unscreened_plasma_energy_of_free_electrons_eV": 3.09, "least_unscreened_plasma_energy_over_polarisations_eV": 2.23, "polarisation_of_plasmon_and_onset": "along b", "lowest_plasmon_eV": 21.47, "interband_onset_eV": null, "reflectance_percent": {"450 nm": 44, "550 nm": 48, "633 nm": 46, "650 nm": 46}, "permittivity_at_633_nm": {"ε1": 11, "ε2": 17}, "interband_ε2": {"0.5 eV": 60, "0.75 eV": 34, "1 eV": 27, "1.25 eV": 19, "1.5 eV": 16, "2 eV": 17, "3 eV": 14, "5 eV": 15}, "colour_CIELAB": {"L*": 74, "a*": -3, "b*": 3, "C*": 4}, "sunlight_absorbed_by_an_opaque_piece_percent": 50, "daylight_through_a_10_nm_film_percent": 24, "width_of_hyperbolic_range_eV": 0.0, "absorption_of_a_small_sphere_in_water_um2_per_um3": {"400 to 700 nm": 11, "700 to 1350 nm": 5.8}, "mean_interband_ε2_from_800_to_2500_nm": 28}, "structure": {"cell": {"a": 5.338, "b": 3.33, "c": 12.135}, "sites": [["Nb", "4c", 0.008, 0.25, 0.1719], ["Co", "4c", 0.0086, 0.25, 0.4146], ["P", "4c", 0.1367, 0.25, 0.6864], ["P", "4c", 0.2042, 0.25, 0.9629]], "relaxed_in": "r²SCAN", "starting_structure": "a calculated one from the Open Quantum Materials Database"}, "ground_state": {"method": "r²SCAN", "program": "dft", "energy_above_hull_meV_per_atom": 30, "magnetic_order": "none"}, "notes_on_the_results": {"notes": ["The free electrons' plasma energy is 3.09 eV (3.2 along a, 3.7 along b and 2.2 along c). The plasmon is given for light polarised along b, where the crystal conducts best. That polarisation's ε₁ first rises through zero at 1.67 eV, but with an ε₂ of 14 that is too damped to count as a plasmon. The lowest zero that is sharp, or has little loss, is the plasmon at 21.47 eV.", "Up to 8 eV, the mean ε₂ of the transitions between bands has a local peak of 18 at 2.3 eV. For light polarised along b, the ε₂ of the transitions between bands is already over 1 at 0.3 eV, the lowest energy that is looked at, so no onset is given. A clear window, in which it stays under 1 just above the plasmon, is looked for only where the plasmon lies under 5 eV.", "At 633 nm, depending on the polarisation, it reflects 45% along a, 44% along b and 49% along c, a contrast of 5 points.", "The absorption of a small sphere of it in water has no strong, clear peak between 0.5 and 5 eV, but rises to 31 μm² per μm³ by 5 eV. The sphere's plasmon needs ε₁ near −3.5 and a small ε₂.", "From 0.57 eV to 1.66 eV, ε₁ is negative for one polarisation and positive for another, and that is the widest of several such stretches. But to count as hyperbolic it has to be larger in size than ε₂ in both, and no such range is 0.05 eV wide. Within that stretch it comes nearest at 1.18 eV, where ε is 6.1 + 16i along a, −11 + 27i along b and 7.9 + 19i along c."]}, "run_times": {"this_property": ["r²SCAN single point with independent-particle optics (16 atoms, 264 k-points, 132-point k-mesh for the optics, 190 bands, k·p interpolation between the k-points): 2.1 min on 4 vCPUs (AMD EPYC)."]}}